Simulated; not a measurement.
{"formula": "TmFeO3", "space_group": "Pnma", "property": "dielectric response", "method": {"name": "r²SCAN+U (U = 2.5 eV on Fe) finite displacements for the vibrations and the Born charges, by forces and Berry phases, and HSE06 perturbation theory for the electronic permittivity, at 0 K, in its magnetic order", "program": "our DFT code", "known_error": "In our tests of this method on magnetic insulators in which HSE06 gave a value, most of them with a U, the electronic permittivity was typically 5% from the measured one (12 crystals, whose mean errors reached 10%), and the static one typically 7% (15, many measured at room temperature, whose mean errors reached 21%), but no tested crystal had 4f in the core."}, "notes": ["Perturbation theory here doesn't take r²SCAN with spin, so the electronic permittivity is HSE06's, on the same structure.", "The indices and the reflectance, at normal incidence, hold well below the gap and above the vibrations, and the polarisability is by Clausius and Mossotti's relation. A single permittivity is a mean over directions, and the single index and the reflectance follow from the mean electronic permittivity. The principal indices are listed lowest first, and the birefringence is their spread.", "Tensors have x along a and y in the plane of a and b, and a Born tensor is that of the atom at its site's listed position, with a row for each direction of the field. An element's sites are numbered in the structure's order.", "The listed frequencies are harmonic, at Γ and transverse, with each degenerate set given once. Stability away from Γ wasn't calculated.", "The remaining notes are on the crystal's structure and ground state.", "Tm is calculated as trivalent, with its 4f electrons held in the core, so their moment and levels are left out. Its PAW file is pslibrary's, regenerated with an added f projector that was set by agreement with VASP.", "Tm's empty 4f level may really lie below the conduction band, and narrow the gap.", "In our tests on oxides, the gap in r²SCAN with a U missed measured ones by 0.5 eV on average, and was about as often too wide as too narrow.", "r²SCAN+U can choose the wrong magnetic order, or give one to a crystal that really has none."], "values": {"static_permittivity": 23.8, "electronic_permittivity": 4.93, "ionic_permittivity": 18.9, "refractive_index": 2.22, "principal_refractive_indices": [2.191, 2.22, 2.25], "birefringence": 0.06, "reflectance_below_the_gap": 0.144, "electronic_polarisability_Å3_per_formula_unit": 7.42, "static_permittivity_tensor": [[21.4, 0, 0], [0, 27.0, 0], [0, 0, 23.2]], "electronic_permittivity_tensor": [[5.06, 0, 0], [0, 4.8, 0], [0, 0, 4.93]], "born_charges_e": [{"site": "Tm", "mean": 3.78, "tensor": [[3.94, 0, 0.2], [0, 3.51, 0], [0.22, 0, 3.9]]}, {"site": "Fe", "mean": 3.93, "tensor": [[4.07, -0.1, -0.07], [-0.16, 3.86, -0.17], [0.28, 0.3, 3.87]]}, {"site": "O1", "mean": -2.58, "tensor": [[-2.11, 0, -0.45], [0, -3.09, 0], [-0.3, 0, -2.54]]}, {"site": "O2", "mean": -2.57, "tensor": [[-2.95, 0.18, 0.45], [0.19, -2.14, -0.02], [0.46, -0.07, -2.62]]}], "infrared_active_frequencies_cm-1": [102, 115, 144, 169, 177, 197, 240, 260, 262, 287, 302, 316, 326, 340, 352, 365, 368, 430, 451, 505, 527, 537, 540, 553, 571], "permittivity_that_each_adds": [0.06, 0.11, 3.97, 0.03, 1.87, 0.17, 1.94, 1.75, 1.69, 1.07, 0.0, 0.1, 2.61, 0.01, 0.03, 0.47, 1.41, 0.69, 0.49, 0.02, 0.17, 0.01, 0.13, 0.0, 0.1], "other_optical_frequencies_cm-1": [73, 110, 113, 113, 126, 136, 160, 163, 205, 236, 258, 275, 312, 317, 336, 348, 364, 369, 381, 430, 432, 441, 451, 480, 484, 507, 514, 540, 562, 606, 639, 655], "highest_polar_longitudinal_frequency_cm-1": 680}, "structure": {"cell": {"a": 5.558, "b": 7.574, "c": 5.207}, "sites": [["Tm", "4c", 0.0724, 0.25, 0.4781], ["Fe", "4a", 0, 0, 0], ["O", "4c", 0.4532, 0.25, 0.6227], ["O", "8d", 0.1934, 0.5626, 0.6898]], "relaxed_in": "r²SCAN+U (U = 2.5 eV on Fe)", "starting_structure": "a measured one from the Crystallography Open Database"}, "ground_state": {"method": "r²SCAN+U", "program": "our DFT code", "energy_above_hull_meV_per_atom": 0, "magnetic_order_without_4f_moments": "antiferromagnetic"}, "notes_on_the_results": {"notes": ["Of the 18.9 that the ions add to the mean permittivity, 3.97 comes from the vibration at 144 cm⁻¹ (kinetic energy 60% O, 24% Tm and 16% Fe), 2.61 from that at 326 cm⁻¹ (52% Fe and 47% O) and 1.94 from that at 240 cm⁻¹ (49% Fe and 49% O). The lowest vibration that adds 0.1 or more is at 115 cm⁻¹ (81% Tm and 16% Fe), and adds 0.11. The polar vibrations' mean frequency, weighted by what each adds and taken over inverse squares, is 215 cm⁻¹.", "The lowest optical vibration's kinetic energy is 77% Tm and 15% O, and the highest one's 100% O.", "The structure's symmetry forbids piezoelectricity.", "For comparison, the crystal was relaxed again and calculated wholly in PBEsol, with a U of 3.5 eV on Fe. Its volume there is 1.0% smaller. Its gap on the k-mesh is then 2.05 eV. That gives a mean electronic permittivity of 6.37 and a static one of 27.0, with the lowest vibration at 67 cm⁻¹. That relaxation, and any run in PBEsol with phonons or Berry phases, count in this record's times, but not in its values."]}, "run_times": {"this_property": ["Our DFT code, r²SCAN+U finite-difference Γ-point phonons with their ground state (20 atoms, 72 k-points, spin-polarised): 17 min on 16 vCPUs (Intel Xeon).", "Our DFT code, r²SCAN+U single point with Berry-phase polarisation, 18 runs (20 atoms, 144 k-points, spin-polarised): 46 s to 2.5 min each on 16 vCPUs, summing to 30 min.", "Our DFT code, HSE06 single point (20 atoms, 24 k-points, spin-polarised): 6.0 min on 16 vCPUs (Intel Xeon).", "Our DFT code, HSE06 DFPT permittivity and Born charges with their ground state (20 atoms, 24 k-points, spin-polarised): 7.7 min on 32 vCPUs (AMD EPYC).", "Our DFT code, PBEsol+U single point (20 atoms, 54 k-points, spin-polarised): 45 s on 4 vCPUs (Intel Xeon).", "Our DFT code, PBEsol+U single point (20 atoms, 200 k-points, spin-polarised): 12 s on 16 vCPUs (AMD EPYC).", "Our DFT code, PBEsol+U relaxation (20 atoms, 54 k-points, spin-polarised, 7 steps): 32 s on 16 vCPUs (AMD EPYC).", "Our DFT code, PBEsol+U single point with band energies, 2 runs (20 atoms, 200 k-points, spin-polarised): 17 s (bands at 35 k-points) and 43 s (bands at 101 k-points) on 16 vCPUs.", "Our DFT code, PBEsol+U DFPT Γ-point phonons, permittivity and Born charges with their ground state (20 atoms, 72 k-points, 288-point k-mesh for the field's response in a reduced basis, spin-polarised): 11 min on 16 vCPUs (AMD EPYC).", "Together these used 22 vCPU-hours."]}}